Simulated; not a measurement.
{"formula": "EuRuGe", "space_group": "P4/nmm", "property": "Mössbauer parameters", "of": {"nucleus": "151Eu"}, "method": {"name": "r²SCAN", "program": "dft", "known_error": "In our tests its isomer shifts missed 26 measured ones by 1.3 mm/s on average, of a range of 14."}, "notes": ["The parameters are for atoms at rest. Velocities are for the γ ray of 21.54 keV. The coupling is eQVzz, for the ground level's tabulated quadrupole moment Q of +903 mb (Stone, IAEA, INDC(NDS)-0833, 2021).", "The isomer shift is against EuF₃, from the density at the nucleus by a straight line that is fitted to the measured shifts of 26 sites. It spreads the shifts of Eu(II) about half as widely again as they are measured. For Eu(III) it has held only in oxides and a fluoride. Beside Cl and Br, r²SCAN left that ion partly divalent, and its shift 4 mm/s too low. We haven't compared this nucleus's calculated couplings with measured ones.", "Spin–orbit coupling is left out, which can move the gradients at and beside Eu. In our tests it moved some heavy elements' by next to nothing, and Bi's in Bi₂Se₃ by over half.", "The gradients are those of the magnetic state, whose order, uneven filling of the orbitals or slight distortion can give a site a gradient or an asymmetry that the structure's symmetry forbids.", "In a metal, Eu that is really trivalent or of intermediate valence can come out too nearly divalent, with a shift that is several mm/s too low.", "The remaining notes are on the crystal's structure and ground state.", "r²SCAN puts Eu's filled 4f levels too high, which narrows the gap of a compound of divalent Eu or closes it, and its volume can be 5% too small.", "r²SCAN can choose the wrong magnetic order in a metal."], "values": {"sites": {"Eu": {"isomer_shift_mm_per_s": -6.6, "quadrupole_coupling_mm_per_s": -6.24, "Vzz_1e21_V_per_m2": -4.97, "asymmetry": 0, "Vzz_axis": "along c (towards a neighbouring Ge)"}}}, "structure": {"origin_choice": 2, "cell": {"a": 4.34, "c": 6.837}, "sites": [["Eu", "2c", 0.25, 0.25, 0.3183], ["Ru", "2a", 0.75, 0.25, 0], ["Ge", "2c", 0.25, 0.25, 0.8213]], "relaxed_in": "r²SCAN", "starting_structure": "a calculated one from the Open Quantum Materials Database"}, "ground_state": {"method": "r²SCAN", "program": "dft", "energy_above_hull_meV_per_atom": 0, "magnetic_order": "ferromagnetic"}, "notes_on_the_results": {"notes": ["No hyperfine field is given, since in our tests at Eu and Gd its contact part was 3 to 8 times the whole measured field."]}, "run_times": {"this_property": ["r²SCAN single point with electric field gradients, 2 runs (6 atoms, spin-polarised): 40 s (1,440 k-points) and 76 s (3,072 k-points) on 16 vCPUs (Intel Xeon)."]}}